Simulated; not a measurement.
{"formula": "Ba2Pt3Zn", "space_group": "Pmm2", "property": "relaxed structure and formation energy", "method": {"name": "r²SCAN", "program": "our DFT code", "known_error": "On alloys and other crystals with few anions or none in our tests, it missed measured formation enthalpies by 0.05 eV per atom and volumes by 1.5% on average. Its competing phases and elements may have used any of our builds. Put on one zero, their energies agreed within 0.13 meV per atom in nine of ten, but about one magnetic run in fifty ended in another state."}, "notes": ["A learned potential took the relaxation's first steps, and DFT finished it. No distortion of lower symmetry was looked for, except any that an order of spins or orbitals brings, so the crystal may be unstable against one.", "The values with spin–orbit coupling rest on a further run, with no atom moved. All the others leave it out. In our tests on six compounds, our DFT code and VASP differed by 0.01 eV per atom on average in the coupling's effect on the formation energy.", "The hull is built from a list of measured and predicted phases of these elements, in the same method. Most of those were relaxed by a learned potential and then loosely by DFT, which in a few left the potential's cell as it was.", "In our tests the cohesive energies of 22 transition metals missed by 0.4 eV per atom on average, and a compound carries its elements' errors in proportion.", "The states at the Fermi level are averaged over about 0.1 eV.", "A label such as Ba1 counts that element's sites, in the structure's order.", "The formation energy is relative to bcc Ba, fcc Pt and hcp Zn.", "Our list of phases has no other structure of this formula, so none was compared."], "values": {"formation_energy_eV_per_atom": -0.766, "energy_above_hull_meV_per_atom": 80, "cohesive_energy_eV_per_atom": 4.53, "band_gap_eV": 0.0, "states_at_fermi_level_per_eV_per_atom": 0.4, "unenhanced_sommerfeld_coefficient_mJ_per_K2_per_mol_of_atoms": 0.95, "density_g_per_cm3": 9.83, "volume_Å3_per_atom": 26.05, "magnetic_order": "none", "formation_energy_with_spin_orbit_eV_per_atom": -0.725, "band_gap_with_spin_orbit_eV": 0.0, "states_at_fermi_level_with_spin_orbit_per_eV_per_atom": 0.42, "dimensions_of_bonding": 3, "is_polar": true, "nearest_neighbours_Å": {"Pt–Zn": 2.5, "Pt–Pt": 2.6, "Ba–Pt": 3.37}, "neighbours": {"Ba1": "8 Pt (4 at 3.37, 2 at 3.39 and 2 at 3.48 Å) and 4 Zn at 3.47 Å", "Ba2": "10 Pt (4 at 3.39, 2 at 3.42 and 4 at 3.50 Å) and 2 Zn at 3.52 Å", "Pt1": "3 Pt (1 at 2.60 and 2 at 2.61 Å) and 6 Ba at 3.39 Å", "Pt2": "2 Zn at 2.54 Å, 1 Pt at 2.60 Å and 6 Ba (2 at 3.48 and 4 at 3.50 Å)", "Pt3": "1 Zn at 2.50 Å, 2 Pt at 2.61 Å and 6 Ba (4 at 3.37 and 2 at 3.42 Å)", "Zn": "3 Pt (1 at 2.50 and 2 at 2.54 Å) and 6 Ba (4 at 3.47 and 2 at 3.52 Å)"}, "lowest_mixture_of_other_formulas": [{"formula": "BaPt", "space_group": "P6_3/mmc", "share_of_atoms": 0.5, "formation_energy_eV_per_atom": -0.893, "structure_is_from": "the Materials Project"}, {"formula": "BaPt3Zn2", "space_group": "P6/mmm", "share_of_atoms": 0.5, "formation_energy_eV_per_atom": -0.799, "structure_is_from": "Alexandria"}], "energy_above_that_mixture_meV_per_atom": 80}, "structure": {"cell": {"a": 4.427, "b": 4.576, "c": 7.714}, "sites": [["Ba", "1a", 0, 0, 0], ["Ba", "1c", 0.5, 0, 0.4737], ["Pt", "1b", 0, 0.5, 0.3234], ["Pt", "1b", 0, 0.5, 0.6606], ["Pt", "1d", 0.5, 0.5, 0.1448], ["Zn", "1d", 0.5, 0.5, 0.821]], "relaxed_in": "r²SCAN", "before_relaxation": {"source": "a calculated one from the Alexandria database", "space_group": "Pmm2", "cell": {"a": 4.48, "b": 4.603, "c": 7.798}, "sites": [["Ba", "1a", 0, 0, 0], ["Ba", "1c", 0.5, 0, 0.4752], ["Pt", "1b", 0, 0.5, 0.322], ["Pt", "1b", 0, 0.5, 0.6585], ["Pt", "1d", 0.5, 0.5, 0.147], ["Zn", "1d", 0.5, 0.5, 0.8216]]}}, "notes_on_the_results": {"notes": ["No lower state came from starting with parallel or opposed spins."]}, "run_times": {"relaxation_and_ground_state": ["The learned potential PET-MAD, first guess at the structure, which DFT may not use (6 atoms): 15 s on 4 vCPUs (AMD EPYC).", "Our DFT code, r²SCAN single point, 11 runs: from 16 s (6 atoms, 75 k-points, spin-polarised) to 67 s (12 atoms, 96 k-points, spin-polarised, light settings) on 4 vCPUs, summing to 6.3 min.", "Our DFT code, r²SCAN single point (12 atoms, 96 k-points, spin-polarised, light settings): 12 s on 16 vCPUs (AMD EPYC).", "Our DFT code, r²SCAN relaxation (6 atoms, 240 k-points, 4 steps): 44 s on 4 vCPUs (Intel Xeon).", "Our DFT code, r²SCAN single point with band energies (6 atoms, 280 k-points, bands at 254 k-points): 8 s on 16 vCPUs (AMD EPYC).", "Our DFT code, r²SCAN single point with density of states (6 atoms, 128 k-points, 1,024-point k-mesh for the density of states): 25 s on 4 vCPUs (AMD EPYC).", "Our DFT code, r²SCAN+SOC single point with density of states (6 atoms, 128 k-points, 1,024-point k-mesh for the density of states): 20 s on 16 vCPUs (AMD EPYC).", "Together these used 42 vCPU-minutes."]}}